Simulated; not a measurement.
{"formula": "CsMgPuF6", "space_group": "Imma", "property": "magnetic ground state among collinear orders", "method": {"name": "r²SCAN+U (U = 1 eV on Pu)", "program": "dft", "known_error": "Our tests don't give its error for the magnetic order of a compound of Np or Pu, and it can choose the wrong order, or give one to a crystal that really has none."}, "notes": ["The moments are spins alone, and a site's is that within a sphere whose radius is about 0.4 of its atom's shortest bond.", "The values with spin–orbit coupling rest on a further run, with no atom moved and the spins started along c. All the others leave it out. A small change in an actinide's spin doesn't show that the coupling matters little.", "The moments on plutonium are the spins alone, without the orbital moment, which opposes the spin and is usually as large or larger. The real moments on plutonium, and their order, may be quite different, or they may vanish. With five 5f electrons plutonium's real moment is about 1 μB at most, and with six it is zero, so a larger spin here doesn't mean a larger real moment.", "With spin–orbit coupling a gap in r²SCAN+U is usually too narrow, so it needn't be nearer the real one than the gap without."], "caution": "Some of these results are doubtful; see the notes after them.", "structure": {"cell": {"a": 7.446, "b": 7.975, "c": 10.243}, "sites": [["Cs", "4e", 0, 0.25, 0.5895], ["Mg", "4c", 0.25, 0.25, 0.25], ["Pu", "4a", 0, 0, 0], ["F", "4e", 0, 0.25, 0.1852], ["F", "4e", 0, 0.25, 0.8871], ["F", "16j", 0.236, 0.0705, 0.3841]], "relaxed_in": "r²SCAN+U (U = 1 eV on Pu)", "starting_structure": "a calculated one from the Alexandria database"}, "values": {"magnetic_order": "ferromagnetic", "kind_of_order_is_decided_in_this_method": false, "net_moment_μB_per_formula_unit": 5.0, "magnetisation_T": 0.38, "site_moments_μB": {"Pu": 4.42}, "with_spin_orbit": {"sizes_of_spin_moments_μB": {"Pu": 4.27}, "net_spin_moment_μB_per_formula_unit": 4.86}, "without_it_on_the_same_k_points": {"sizes_of_spin_moments_μB": {"Pu": 4.42}, "net_spin_moment_μB_per_formula_unit": 5.0}, "list_of_orders": [{"order": "spins opposed in none of the Pu–Pu pairs at 3.99 Å and all at 6.33 Å", "energy_meV_per_magnetic_atom": -0.1}, {"order": "spins opposed in none of the Pu–Pu pairs at 3.99 Å and half at 6.33 Å", "energy_meV_per_magnetic_atom": 0.0}, {"order": "parallel spins", "energy_meV_per_magnetic_atom": 0}, {"order": "spins opposed in half of the Pu–Pu pairs at 3.99 Å and half at 6.33 Å", "energy_meV_per_magnetic_atom": 0.5}, {"order": "spins opposed in all of the Pu–Pu pairs at 3.99 Å and none at 6.33 Å", "energy_meV_per_magnetic_atom": 1.0}]}, "ground_state": {"method": "r²SCAN+U", "program": "dft", "energy_above_hull_meV_per_atom": 50}, "notes_on_the_results": {"notes": ["By their coarse meshes of k-points, the list's energies can be several meV off.", "The magnetic order is undecided, since the lowest states are too close to rank with confidence. One of them has opposed spins and no net moment, and the values are for another.", "This is the lowest state found from seven collinear starts. The list's distances and energies, per Pu, are from rougher runs with fewer k-points, on the structure relaxed from parallel spins. With the full k-points, and relaxed only where that promised a gain, the best other state lies within 0.1 meV per Pu of it. The list leaves out further states, from +1.1 up.", "The electrons with a U may settle in several states, and this is the lowest that a search found in this cell."]}}